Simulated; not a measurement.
{"formula": "Mg5TaIr6", "space_group": "Immm", "property": "plasma frequency and Fermi velocity", "method": {"name": "r²SCAN", "program": "The DFT code and BoltzTraP2 26.3.1", "known_error": "In our tests on 28 metals, its plasma frequencies missed the measured ones by 13% in the median and were mostly too high, most of all in the magnets Fe and FeSn, at 1.7 and 2.6 times the measured."}, "notes": ["BoltzTraP2 interpolated the bands from 1331 irreducible k-points. The sums over the Fermi surface are at 300 K, without spin–orbit coupling. The plasma frequency is Drude's, unscreened. All electrons are taken to have one mean free path λ, which isn't calculated. Correlations that make electrons heavier are left out."], "values": {"plasma_frequency_eV": 5.4, "rms_fermi_velocity_1e5_m_per_s": 7.15, "resistivity_times_mean_free_path_1e-16_ohm_m2": 12.9, "lowest_plasma_frequency_eV": 4.73, "highest_plasma_frequency_eV": 5.77, "resistivity_times_mean_free_path_along_best_axis_1e-16_ohm_m2": 11.6, "resistivity_times_mean_free_path_along_worst_axis_1e-16_ohm_m2": 15.7}, "structure": {"cell": {"a": 4.383, "b": 6.235, "c": 13.113}, "sites": [["Mg", "2a", 0, 0, 0], ["Mg", "4i", 0, 0, 0.3303], ["Mg", "4j", 0.5, 0, 0.1672], ["Ta", "2d", 0.5, 0, 0.5], ["Ir", "4h", 0, 0.2464, 0.5], ["Ir", "8l", 0, 0.2522, 0.1642]], "relaxed_in": "r²SCAN", "starting_structure": "a calculated one from the Alexandria database"}, "ground_state": {"method": "r²SCAN", "program": "dft", "energy_above_hull_meV_per_atom": 18, "magnetic_order": "none"}, "notes_on_the_results": {"notes": ["The plasma frequency is 5.77 eV along b, 5.64 along a and 4.73 along c, with a root mean square of 5.40. On their own k-mesh, these sums have 0.33 states per eV and atom at the Fermi level.", "The resistivity times λ is 11.6 × 10⁻¹⁶ Ω m² along b, 12.0 along a and 15.7 along c, with a harmonic mean of 12.9."]}, "run_times": {"this_property": ["r²SCAN single point with band energies, 8 runs (12 atoms, 243 k-points): from 8 s (bands at 77 k-points) to 24 s (bands at 320 k-points) on 16 vCPUs (AMD EPYC), summing to 2.1 min.", "BoltzTraP2, band interpolation and Boltzmann transport, 4 runs (12 atoms, 6 bands): from 7 s (77 irreducible k-points) to 14 s (1,331 irreducible k-points) on 4 vCPUs (AMD EPYC), summing to 39 s.", "Together these used 36 vCPU-minutes."]}}